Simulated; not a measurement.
{"formula": "C12H13ClN2O4", "space_group": "P-1", "property": "Bader charges", "method": {"name": "r²SCAN+rVV10, with Bader's analysis of the density", "program": "our DFT code", "known_error": "In our tests on over 100 crystals, our DFT code's and VASP's mean charges of an element differed by 0.01 e in the median, and by about 0.3 e at most, in perchlorates, where our DFT code's match a calculation with all the electrons."}, "notes": ["Sites are numbered by element in the order of the structure's list, and are given only where an element's atoms differ by 0.05 e or more.", "A Bader charge is not an oxidation state: in a salt it's usually smaller, and in an alloy it also counts how the atoms share the space.", "Our own script averages the atoms' charges, and gives any maximum of the density on a bond between two like atoms of a non-metal or metalloid to those atoms."], "caution": "The crystal's structure or ground state is in some doubt; see the notes after the results.", "values": {"mean_charges_e": {"C": 0.28, "H": 0.38, "O": -1.23, "N": -1.33, "Cl": -0.76}, "charges_of_unlike_sites_e": {"C1": 0.61, "C2": -0.02, "C3": -0.03, "C4": 0.58, "C5": 0.0, "C6": 0.48, "C7": 0.51, "C8": 0.62, "C9": 0.03, "C10": 0.64, "C11": 0.02, "C12": -0.01, "H1": 0.61, "H2": 0.6, "H3": 0.09, "H4": 0.08, "H5": 0.09, "H6": 0.51, "H7": 0.65, "H8": 0.15, "H9": 0.1, "H10": 0.15, "H11": 0.66, "H12": 0.6, "H13": 0.61, "N1": -1.29, "N2": -1.36}, "mean_basin_volumes_Å3": {"C": 9.3, "H": 3.9, "O": 17.3, "N": 14.5, "Cl": 32.9}}, "structure": {"cell": {"a": 7.532, "b": 8.586, "c": 9.51, "alpha": 86.85, "beta": 87.05, "gamma": 73.18}, "sites": [["C", "2i", 0.1512, 0.1934, 0.0519], ["C", "2i", 0.1616, 0.222, 0.9052], ["C", "2i", 0.2056, 0.3585, 0.8517], ["C", "2i", 0.2281, 0.425, 0.0909], ["C", "2i", 0.2414, 0.4661, 0.9456], ["C", "2i", 0.2623, 0.5326, 0.1877], ["C", "2i", 0.284, 0.5893, 0.4257], ["C", "2i", 0.2874, 0.6107, 0.898], ["C", "2i", 0.3101, 0.6745, 0.1412], ["C", "2i", 0.3236, 0.7123, 0.9934], ["C", "2i", 0.3355, 0.7285, 0.3853], ["C", "2i", 0.3481, 0.7713, 0.2436], ["H", "2i", 0.0251, 0.1176, 0.3639], ["H", "2i", 0.0937, 1.0043, 0.6263], ["H", "2i", 0.1142, 0.0873, 0.0958], ["H", "2i", 0.1328, 0.1367, 0.8362], ["H", "2i", 0.2124, 0.3839, 0.7392], ["H", "2i", 0.2148, 0.3935, 0.3587], ["H", "2i", 0.2272, 0.7548, 0.7309], ["H", "2i", 0.2696, 0.5491, 0.5344], ["H", "2i", 0.3647, 0.8013, 0.4656], ["H", "2i", 0.3891, 0.8791, 0.2103], ["H", "2i", 0.4045, 0.8605, 0.8562], ["H", "2i", 0.393, 1.0184, 0.6417], ["H", "2i", 0.4144, 0.1133, 0.3522], ["O", "2i", 0.0644, 0.9189, 0.6867], ["O", "2i", 0.3007, 0.6406, 0.7573], ["O", "2i", 0.372, 0.8477, 0.9578], ["O", "2i", 0.4716, 0.934, 0.7024], ["N", "2i", 0.1829, 0.2918, 0.1431], ["N", "2i", 0.2503, 0.4979, 0.3277], ["Cl", "2i", 0.1898, 0.1974, 0.5157]], "relaxed_in": "r²SCAN+rVV10", "starting_structure": "a measured one from the Crystallography Open Database"}, "ground_state": {"method": "r²SCAN+rVV10", "program": "our DFT code", "energy_above_hull_meV_per_atom": 181, "magnetic_order": "none"}, "notes_on_the_results": {"notes": ["The remaining notes are on the crystal's structure and ground state.", "Its volume ends 6% smaller than in the measured structure from which it began. The calculation leaves out thermal and zero-point expansion.", "In our tests on crystals of molecules, so narrow a gap in r²SCAN+rVV10 was typically 25 to 40% narrower than HSE06's, which may itself be too narrow."]}, "run_times": {"this_property": ["Our DFT code, r²SCAN+rVV10 single point with Bader charges (64 atoms, 72 k-points): 54 s on 16 vCPUs (Intel Xeon)."]}}